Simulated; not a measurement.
{"formula": "Fr2KGdCl6", "space_group": "Fm-3m", "property": "band gap", "method": {"name": "HSE06, without phonons or spin–orbit coupling, but for the values that name the coupling", "program": "dft", "known_error": "In our tests on 19 halides to which it gave over 6 eV, HSE06 was 2 eV narrower than the measured gap on average."}, "notes": ["That is with the moments along c, and is only an estimate, since a magnet's band edges may be other states in the two methods.", "The remaining notes are on the crystal's structure and ground state.", "Nearly all the compounds of Fr from which the hull is built are copies of like elements' compounds, so a missing competing phase is likelier than usual.", "r²SCAN+rVV10 can choose the wrong magnetic order, or give one to a crystal that really has none."], "caution": "The crystal's structure or ground state is in some doubt; see the notes after the results.", "values": {"band_gap_eV": 6.35, "gap_type": "direct", "valence_top_at": "Γ", "conduction_bottom_at": "Γ", "least_direct_gap_eV": 6.35, "band_gap_with_spin_orbit_eV": 6.21}, "structure": {"cell": {"a": 11.166}, "sites": [["Fr", "8c", 0.25, 0.25, 0.25], ["K", "4a", 0, 0, 0], ["Gd", "4b", 0.5, 0.5, 0.5], ["Cl", "24e", 0.2629, 0, 0]], "relaxed_in": "r²SCAN+rVV10", "starting_structure": "a guess, made by putting other elements into another crystal's structure, with its cell estimated from like compounds, by learned potentials and a fit to DFT's volumes"}, "ground_state": {"method": "r²SCAN+rVV10", "program": "dft", "energy_above_hull_meV_per_atom": 0, "band_gap_eV": 4.6, "band_gap_with_spin_orbit_eV": 4.46, "magnetic_order": "ferromagnetic", "kind_of_order_is_decided_in_this_method": false}, "notes_on_the_results": {"notes": ["Both edges belong to the majority spin.", "The gap with spin–orbit coupling is HSE06's, less the 0.14 eV that the coupling takes from the gap in r²SCAN+rVV10 on this structure.", "The remaining notes are on the crystal's structure and ground state.", "The magnetic order is undecided, since the lowest states are too close to rank with confidence. The spins lie 7.9 Å or more apart and hardly couple, so they would be paramagnetic at all but the lowest temperatures."]}, "run_times": {"this_property": ["HSE06 single point with band energies (10 atoms, 16 k-points, bands at 2 k-points, spin-polarised): 20 s on 16 vCPUs (AMD EPYC)."]}}